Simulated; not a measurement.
{"formula": "Ce2O3", "space_group": "P-3m1", "property": "magnetic ordering temperature, exchange couplings and magnons", "method": {"name": "r²SCAN+U (U = 1 eV on Ce) fit to collinear orders' energies, with a classical Monte Carlo", "program": "The DFT code and UppASD 6.0.2", "known_error": "Our tests had too few crystals with such spins to give its error."}, "notes": ["The couplings are from the energies of collinear orders, with the relaxed crystal held. 20 runs were made, in cells of up to 20 atoms. The k-meshes have 30 to 144 points.", "The Curie–Weiss temperature is much rougher than an ordering temperature, and can have the wrong sign where couplings compete.", "With the same couplings, quantum spins S would have mean-field and Curie–Weiss temperatures (S + 1)/S times as large as these classical ones.", "With a U the couplings and magnons may still be too strong. Classical spins order too low, which can hide that in the temperature.", "The remaining notes are on the crystal's structure and ground state.", "A real form can lie above another if it is made at high pressure or temperature. DFT can also misrank two forms, as r²SCAN puts rutile above anatase, and hcp Co above bcc.", "In our tests on UO₂, CeO₂ and CeF₃, the gap in r²SCAN+U was about 1 to 3 eV too narrow (against the measured gaps in Chen and Kaltsoyannis, J. Phys. Chem. C 126, 11426, 2022; Lukens et al., Chemical Science, 2023; and Itoh et al., Journal of Luminescence, 2009).", "r²SCAN+U can choose the wrong magnetic order, or give one to a crystal that really has none."], "caution": "The crystal's structure or ground state is in some doubt; see the notes after the results.", "values": {"neel_temperature_K": null}, "structure": {"cell": {"a": 3.877, "c": 6.091}, "sites": [["Ce", "2d", "1/3", "2/3", 0.2458], ["O", "1a", 0, 0, 0], ["O", "2d", "1/3", "2/3", 0.6457]], "relaxed_in": "r²SCAN+U (U = 1 eV on Ce)", "starting_structure": "a calculated one from the Materials Project"}, "measured": ["The measured magnetic order is antiferromagnetic, at about 2 K, by muon spin rotation and neutrons, on a polycrystal (Cote et al., arXiv:2303.11878, 2023).", "The measured Néel temperature is 6.2 K, by heat capacity, on a polycrystal (Cote et al., arXiv:2303.11878, 2023).", "A real order can be non-collinear, or repeat over a longer distance than any of the few arrangements that are calculated."], "ground_state": {"method": "r²SCAN+U", "program": "dft", "energy_above_hull_meV_per_atom": 24, "magnetic_order": "antiferromagnetic"}, "notes_on_the_results": {"notes": ["Because of the f moments of Ce, none of the figures below is given as a value.", "They are fitted to E = −Σ J e·e over pairs of unit vectors, so a positive J favours parallel spins. There are 10 couplings, out to 7.2 Å, which take in those of longer bonds. Of the couplings, 1 is too small to tell from none, and taken as none. The fit misses the energies by 0.00 meV per spin, where those energies span 2.7 meV per spin. The spins are Ce 1.0 μB, by the orders' net moments. Spin–orbit coupling is left out, and the functional describes the f moments of Ce badly, so what follows may be far from the truth.", "The chief couplings in meV, each with the first atom's number of such neighbours and how their spins lie: Ce–Ce +0.05 (3 at 3.74 Å, opposed), −0.83 (3 at 3.82 Å, opposed), +0.10 (6 at 3.88 Å, parallel), −0.04 (3 at 5.39 Å, opposed), −0.03 (3 at 5.44 Å, opposed), +0.10 (2 at 6.09 Å, parallel), 0.00 (6 at 6.64 Å, opposed), +0.02 (6 at 6.68 Å, opposed), 0.00 (12 at 7.22 Å, parallel).", "All of one atom's couplings add up to: Ce +3.27 meV. In such a sum each counts as positive where it favours this order. In the model, parallel spins lie 2.4 meV per spin above this order, with the structure held.", "In the model this order is stable against every small turn, so no spiral, canting or other order lies lower.", "In a classical Monte Carlo (UppASD) it orders at 8.0 K, against 13 K in mean field. The Curie–Weiss temperature is −6.3 K for these classical spins.", "Magnons, by UppASD's linear spin-wave theory without anisotropy: their band is 7.5 meV wide, and long waves travel at 1.6 km/s.", "The remaining notes are on the crystal's structure and ground state.", "The crystal lies 24 meV per atom above another structure of this formula, one from the Materials Project in space group Ia-3."]}, "run_times": {"this_property": ["r²SCAN+U single point, 20 runs (spin-polarised): from 10 s (5 atoms, 144 k-points) to 1.9 min (20 atoms, 36 k-points) on 4 vCPUs (AMD EPYC), summing to 19 min.", "UppASD, classical Heisenberg Monte Carlo temperature scan with the model's ground state and spin waves (2 spins and 44 couplings per cell, supercells of some thousands of spins): 23 s on 16 vCPUs (AMD EPYC).", "Together these used 80 vCPU-minutes."]}}